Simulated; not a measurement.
{"formula": "Mg2Pt5Au", "space_group": "Pbam", "property": "electric field gradients and quadrupole couplings", "method": {"name": "r²SCAN", "program": "dft", "known_error": "These runs use's own PAW data, which differ from the ground state's."}, "notes": ["The gradients are for atoms at rest. Vzz is the tensor's principal value of largest size. A coupling is the size of eQVzz/h, for the isotope's tabulated quadrupole moment Q (Stone, IAEA, INDC(NDS)-0833, 2021). A site's number counts its element's sites in the structure's order.", "Spin–orbit coupling is left out, which can move the gradients at and beside Pt and Au. In our tests it moved some heavy elements' by next to nothing, and Bi's in Bi₂Se₃ by over half."], "caution": "Some of these results are doubtful; see the notes after them.", "values": {"sites": {"Mg": {"Vzz_1e21_V_per_m2": -0.15, "asymmetry": 0.94, "isotope": "25Mg", "quadrupole_coupling_size_MHz": 0.724, "highest_NQR_line_MHz": 0.193}, "Pt1": {"Vzz_1e21_V_per_m2": -6.05, "asymmetry": 0.3}, "Pt2": {"Vzz_1e21_V_per_m2": -7.01, "asymmetry": 0.32}, "Pt3": {"Vzz_1e21_V_per_m2": -6.31, "asymmetry": 0.68}, "Au": {"Vzz_1e21_V_per_m2": -12.4, "asymmetry": 0.08, "Vzz_axis": "at 43° to its shortest bond (to Pt)", "isotope": "197Au", "quadrupole_coupling_size_MHz": 164, "highest_NQR_line_MHz": 82.1}}}, "structure": {"cell": {"a": 5.588, "b": 11.172, "c": 3.966}, "sites": [["Mg", "4g", 0.2499, 0.1256, 0], ["Pt", "2b", 0, 0, 0.5], ["Pt", "4g", 0.2556, 0.3718, 0], ["Pt", "4h", -0.0071, 0.7515, 0.5], ["Au", "2d", 0, 0.5, 0.5]], "relaxed_in": "r²SCAN", "starting_structure": "a guess, made by putting other elements into another crystal's structure, and relaxing or resizing it with learned potentials"}, "ground_state": {"method": "r²SCAN", "program": "dft", "energy_above_hull_meV_per_atom": 21, "magnetic_order": "none"}, "notes_on_the_results": {"notes": ["Among the atoms of Au, Vzz lies along 2 different directions.", "By Löwdin's projections in the DFT code, Au's d orbitals hold 9.69 electrons, and dxy + dx²−y² − (dxz + dyz)/2 − dz² is +0.05, with z along the axis of Vzz. These counts move charge from anions to cations, so they compare only between sites with like neighbours, and to about 0.03 electron. A positive imbalance makes Vzz more positive, but uneven p orbitals, which aren't counted, often outweigh it.", "The gradient at Pt1, Pt2 and Pt3 is what is left of large parts that cancel.", "The gradient at Au is less sure than the known error says. Those of linear gold(I) were 11 to 38% too small, and those of square-planar gold(III) up to 1.9 mm/s off, most of all where the measured one is near zero.", "At Mg, Pt1, Pt2 and Pt3, a coarser mesh of k-points may change the gradient by up to a quarter, or by 0.04 × 10²¹ V/m² where it is small.", "We haven't compared a gradient at Pt1, Pt2 and Pt3 with measurement, so the known error doesn't cover it.", "Where the asymmetry is near 1, Vzz's sign and axis say little."]}, "run_times": {"this_property": ["r²SCAN single point with electric field gradients (16 atoms, 704 k-points): 1.8 min on 4 vCPUs (Intel Xeon).", "r²SCAN single point with electric field gradients on a coarser k-mesh as a check (16 atoms, 378 k-points): 1.8 min on 4 vCPUs (Intel Xeon).", "r²SCAN single point (16 atoms, 378 k-points): 15 s on 16 vCPUs (AMD EPYC).", "Together these used 18 vCPU-minutes."]}}